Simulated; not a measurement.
{"formula": "PbBeSi2O6", "space_group": "C2/c", "property": "band gap", "method": {"name": "HSE06, without phonons or spin–orbit coupling, but for the values that name the coupling", "program": "dft", "known_error": "In our tests on 56 compounds of Tl, Pb or Bi, HSE06 without spin–orbit coupling missed the measured gap by 0.5 eV on average, and was usually too wide."}, "notes": ["HSE06's band edges were sought on its k-mesh, at points where the ground state's bands lie at or near their edges, and where its own levels pointed to a narrower gap. So a place that symmetry doesn't fix is usually taken from those bands, and is only rough.", "The change that spin–orbit coupling makes to the gap is from HSE06 made self-consistent with it.", "In our tests on 16 gaps under 4 eV, HSE06 with the coupling was 0.2 eV narrower than measured on average, and it can be 1 eV narrower in an ionic crystal.", "Coordinates of k are in the reciprocal axes of the conventional cell."], "structure": {"cell": {"a": 9.525, "b": 10.564, "c": 5.356, "beta": 111.39}, "sites": [["Pb", "4e", 0, 0.1744, 0.25], ["Be", "4e", 0, 0.728, 0.25], ["Si", "8f", 0.226, 0.4136, 0.1374], ["O", "8f", 0.0621, 0.3468, 0.0345], ["O", "8f", 0.1397, 0.1869, 0.7361], ["O", "8f", 0.2474, 0.4859, 0.883]], "relaxed_in": "r²SCAN", "starting_structure": "a calculated one from the Alexandria database"}, "values": {"band_gap_eV": 4.86, "gap_type": "indirect, but nearly direct", "valence_top_at": "near k = (0.41, 0, 0.31)", "conduction_bottom_at": "zone-boundary point k = (0, 1, 0)", "least_direct_gap_eV": 4.88, "least_direct_gap_at": "zone-boundary point k = (0, 1, 0)", "band_gap_with_spin_orbit_eV": 4.61, "gap_type_with_spin_orbit": "direct, or nearly so", "least_direct_gap_with_spin_orbit_eV": 4.61}, "ground_state": {"method": "r²SCAN", "program": "dft", "energy_above_hull_meV_per_atom": 57, "band_gap_eV": 3.96, "band_gap_with_spin_orbit_eV": 3.71, "magnetic_order": "none"}, "run_times": {"this_property": ["HSE06 single point with band energies, 2 runs (20 atoms): 6 s (18 k-points, bands at 2 k-points) and 22 s (24 k-points, bands at 4 k-points) on 16 vCPUs.", "HSE06+SOC single point with band energies (20 atoms, 18 k-points, bands at 2 k-points): 1.7 min on 16 vCPUs (Intel Xeon).", "Together these used 35 vCPU-minutes."]}}